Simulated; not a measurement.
{"formula": "Cs2K2NaReO6", "space_group": "C2/m", "property": "Bader charges", "method": {"name": "r²SCAN, with Bader's analysis of the density", "program": "our DFT code", "known_error": "In our tests on over 100 crystals, our DFT code's and VASP's mean charges of an element differed by 0.01 e in the median, and by about 0.3 e at most, in perchlorates, where our DFT code's match a calculation with all the electrons."}, "notes": ["A Bader charge is not an oxidation state: in a salt it's usually smaller, and in an alloy it also counts how the atoms share the space.", "Our own script averages the atoms' charges, and gives any maximum of the density on a bond between two like atoms of a non-metal or metalloid to those atoms.", "The values leave out spin–orbit coupling.", "The remaining notes are on the crystal's structure and ground state.", "The gap in r²SCAN is typically 20 to 30% too narrow, by our tests."], "values": {"mean_charges_e": {"Cs": 0.83, "K": 0.84, "Na": 0.88, "Re": 3.09, "O": -1.22}, "mean_basin_volumes_Å3": {"Cs": 31.4, "K": 18.4, "Na": 10.3, "Re": 8.8, "O": 15.9}}, "structure": {"cell": {"a": 6.363, "b": 11.287, "c": 6.784, "beta": 118.45}, "sites": [["Cs", "4g", 0, 0.3279, 0], ["K", "4h", 0, 0.1685, 0.5], ["Na", "2a", 0, 0, 0], ["Re", "2d", 0, 0.5, 0.5], ["O", "4i", 0.3256, 0, 0.6581], ["O", "8j", 0.2092, 0.3819, 0.6976]], "relaxed_in": "r²SCAN", "starting_structure": "a calculated one from the Open Quantum Materials Database"}, "ground_state": {"method": "r²SCAN", "program": "our DFT code", "energy_above_hull_meV_per_atom": 38, "magnetic_order": "none"}, "run_times": {"this_property": ["Our DFT code, r²SCAN single point with Bader charges (12 atoms, 192 k-points): 32 s on 4 vCPUs (Intel Xeon)."]}}